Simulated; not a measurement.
{"formula": "FePtInO6", "space_group": "P4_2nm", "property": "magnetic ground state among collinear orders", "method": {"name": "r²SCAN+U (U = 2.5 eV on Fe)", "program": "dft", "known_error": "On oxides and halides with a U in our tests, it told rightly whether a magnet has a net moment or is an antiferromagnet in 158 of 184, missed measured ordered moments by 0.3 μB on average, and gave an order to 10 of 11 that really have none. Its competing phases and elements may have used one too. Put on one zero, their energies agreed within 0.13 meV per atom in nine of ten, but about one magnetic run in fifty ended in another state."}, "notes": ["The moments are spins alone, and a site's is that within a sphere whose radius is about 0.4 of its atom's shortest bond.", "A label such as O1 counts that element's sites, in the structure's order.", "The values with spin–orbit coupling rest on a further run, with no atom moved and the spins started along c. All the others leave it out.", "The magnetic orders were compared without spin–orbit coupling, which is strong on Pt, and can change which is lowest."], "caution": "Some of these results are doubtful; see the notes after them.", "structure": {"cell": {"a": 4.652, "c": 9.524}, "sites": [["Fe", "2a", 0, 0, 0], ["Pt", "2a", 0, 0, 0.3323], ["In", "2a", 0, 0, 0.6646], ["O", "4c", 0.1818, 0.1818, 0.1676], ["O", "4c", 0.1998, 0.1998, 0.4866], ["O", "4c", 0.2098, 0.2098, 0.8384]], "relaxed_in": "r²SCAN+U (U = 2.5 eV on Fe)", "starting_structure": "a calculated one from the Alexandria database"}, "values": {"magnetic_order": "antiferromagnetic", "kind_of_order_is_decided_in_this_method": true, "net_moment_μB_per_formula_unit": 0.0, "site_moments_μB": {"Fe": [3.9, -3.9], "Pt": [0.49, -0.49], "O1": [0.16, -0.16], "O2": [0.14, -0.14], "O3": [0.18, -0.18]}, "with_spin_orbit": {"sizes_of_spin_moments_μB": {"Fe": 3.91, "Pt": 0.42, "O": 0.14}}, "without_it_on_the_same_k_points": {"sizes_of_spin_moments_μB": {"Fe": 3.9, "Pt": 0.49, "O": 0.16}}, "list_of_orders": [{"order": "the ground state's order (spins opposed in none of the Fe–Pt pairs at 3.17 Å, half at 3.67 Å, all of the Fe–Fe pairs at 4.68 Å and all of the Fe–Pt pairs at 6.35 Å)", "energy_meV_per_magnetic_atom": -34}, {"order": "spins opposed in all of the Fe–Pt pairs at 3.17 Å, half at 3.67 Å, all of the Fe–Fe pairs at 4.68 Å and none of the Fe–Pt pairs at 6.35 Å", "energy_meV_per_magnetic_atom": -11.8}, {"order": "spins opposed in none of the Fe–Pt pairs at 3.17 Å, half at 3.67 Å, half of the Fe–Fe pairs at 4.68 Å and none of the Fe–Pt pairs at 6.35 Å", "energy_meV_per_magnetic_atom": -11.8}, {"order": "Fe opposed to Pt (spins opposed in all of the Fe–Pt pairs at 3.17 Å, all at 3.67 Å, none of the Fe–Fe pairs at 4.68 Å and all of the Fe–Pt pairs at 6.35 Å)", "energy_meV_per_magnetic_atom": -5.3}, {"order": "parallel spins", "energy_meV_per_magnetic_atom": 0}]}, "ground_state": {"method": "r²SCAN+U", "program": "dft", "energy_above_hull_meV_per_atom": 189}, "notes_on_the_results": {"notes": ["By their coarse meshes of k-points, the list's energies can be several meV off.", "Spins are parallel out to 3.16 Å, and opposed in half of the Fe–Pt pairs at 3.66 Å and in all of the Fe–Fe pairs at 4.65 Å.", "This is the lowest state found from 16 collinear starts. The list's distances and energies, per Fe or Pt atom, are from rougher runs with fewer k-points, on the structure relaxed from parallel spins. With the two compared states relaxed and with the full k-points, this state lies 43 meV per Fe or Pt atom below parallel spins. The list leaves out further states, from −11.2 up.", "The electrons with a U may settle in several states, and this is the lowest that a search found in this cell.", "The ground state's band edges weren't searched for again with spin–orbit coupling, so its gap with that may be too wide.", "The crystal has moments on Pt, which has no U, and in our tests on such compounds so narrow a gap in r²SCAN+U was typically a seventh of HSE06's."]}}